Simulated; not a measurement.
{"formula": "Dy2RhSi3", "space_group": "P6_3/mmc", "property": "optical response and colour of a metal", "method": {"name": "r²SCAN", "program": "our DFT code", "known_error": "In our tests on 21 metals, its reflectance near 633 nm missed the measured one by 4 percentage points in the median, but by 19 to 28 in copper, TiN and AuAl₂, and in an earlier test by 38 in VN."}, "notes": ["The spectrum is that of independent particles, without local fields or spin–orbit coupling. The free electrons' damping isn't calculated, but taken as 0.1 eV. The transitions between bands are smeared by 0.1 eV, and their lifetimes, which would smooth peaks and dips, are left out.", "A reflectance is a flat surface's at normal incidence, and the colour is that of its mirror reflection in daylight. They and ε are means over polarisations. The film is free-standing and has that mean ε, and the sunlight is AM1.5G. The sphere is far smaller than the wavelength, and a value for a range is a mean over photon energy.", "The 4f electrons of Dy are held in the core, so every transition from or to them is missing.", "The lowest plasmon is taken as the first energy at which ε₁ rises through zero with an ε₂ under 2, or under 5 if that zero is sharp. The strongest peak of energy loss can lie far higher. Over 8 eV ε₁ often grazes zero, so the plasmon can be many eV wide, and another zero could have counted. Its energy hasn't been tested against measurement.", "The remaining notes are on the crystal's structure and ground state.", "Dy is calculated as trivalent, with its 4f electrons held in the core, so their moment and levels are left out. Its PAW file is pslibrary's, regenerated with an added f projector that was set by agreement with VASP."], "structure": {"cell": {"a": 8.13, "c": 7.905}, "sites": [["Dy", "2b", 0, 0, 0.25], ["Dy", "6h", 0.4925, 0.985, 0.25], ["Rh", "4f", "1/3", "2/3", 0.53], ["Si", "12k", 0.1671, 0.3342, 0.5]], "relaxed_in": "r²SCAN", "starting_structure": "a calculated one from the Materials Project"}, "values": {"unscreened_plasma_energy_of_free_electrons_eV": 2.89, "polarisation_of_plasmon_and_onset": "none, as they are those of the mean ε", "lowest_plasmon_eV": 16.35, "interband_onset_eV": null, "reflectance_percent": {"450 nm": 45, "550 nm": 49, "633 nm": 51, "650 nm": 51}, "permittivity_at_633_nm": {"ε1": 2.7, "ε2": 23}, "interband_ε2": {"0.5 eV": 31, "0.75 eV": 33, "1 eV": 24, "1.25 eV": 16, "1.5 eV": 20, "2 eV": 22, "3 eV": 13, "5 eV": 9.6}, "colour_CIELAB": {"L*": 75, "a*": 1, "b*": 4, "C*": 4}, "sunlight_absorbed_by_an_opaque_piece_percent": 48, "daylight_through_a_10_nm_film_percent": 25, "width_of_hyperbolic_range_eV": 0.0, "absorption_of_a_small_sphere_in_water_um2_per_um3": {"400 to 700 nm": 14, "700 to 1350 nm": 5.5}, "mean_interband_ε2_from_800_to_2500_nm": 24}, "ground_state": {"method": "r²SCAN", "program": "our DFT code", "energy_above_hull_meV_per_atom": 0, "magnetic_order_without_4f_moments": "none"}, "notes_on_the_results": {"notes": ["The free electrons' plasma energy is 2.89 eV (2.9 across c and 3.0 along c). The mean ε₁ first rises through zero at 0.62 eV, but with an ε₂ of 33 that is too damped to count as a plasmon. The lowest zero that is sharp, or has little loss, is the plasmon at 16.35 eV.", "Up to 8 eV, the mean ε₂ of the transitions between bands has a local peak of 25 at 1.8 eV. It is already over 1 at 0.3 eV, the lowest energy that is looked at, so no onset is given. A clear window, in which it stays under 1 just above the plasmon, is looked for only where the plasmon lies under 5 eV.", "At 633 nm, by axis, ε is 2.5 + 29i across c and 3.1 + 9.7i along c. Depending on the polarisation, it reflects 58% across c and 37% along c, a contrast of 21 points.", "The absorption of a small sphere of it in water has no strong, clear peak between 0.5 and 5 eV, but rises to 48 μm² per μm³ by 5 eV. The sphere's plasmon needs ε₁ near −3.5 and a small ε₂.", "From 3.69 eV to 6.07 eV, ε₁ is negative for one polarisation and positive for another, and that is the widest of several such stretches. But to count as hyperbolic it has to be larger in size than ε₂ in both, and no such range is 0.05 eV wide. Within that stretch it comes nearest at 4.64 eV, where ε is −2.1 + 10i across c and 2.0 + 8.0i along c."]}, "run_times": {"this_property": ["Our DFT code, r²SCAN single point with independent-particle optics (24 atoms, 162 k-points, 191 empty bands): 53 min on 4 vCPUs (AMD EPYC)."]}}